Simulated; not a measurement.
{"formula": "Sr3B2N4", "space_group": "P2_12_12_1", "property": "band gap", "method": {"name": "HSE06, without phonons or spin–orbit coupling, but for the values that name the coupling", "program": "dft", "known_error": "In our tests on 150 semiconductors to which it gave 1 to 4 eV, HSE06 missed the measured gap by 0.3 eV on average, and was up to about 1 eV too narrow in ionic ones."}, "notes": ["HSE06's band edges were sought on its k-mesh, at points where the ground state's bands lie at or near their edges, and where its own levels pointed to a narrower gap. So a place that symmetry doesn't fix is usually taken from those bands, and is only rough.", "Coordinates of k are in the reciprocal axes of the conventional cell."], "values": {"band_gap_eV": 3.93, "gap_type": "indirect", "valence_top_at": "near k = (0.27, 0.34, 0.01)", "conduction_bottom_at": "Γ", "least_direct_gap_eV": 3.97, "least_direct_gap_at": "Γ", "band_gap_with_spin_orbit_eV": 3.93}, "structure": {"cell": {"a": 3.972, "b": 10.709, "c": 13.785}, "sites": [["Sr", "4a", 0.0979, 0.1892, 0.3866], ["Sr", "4a", 0.1464, 0.4545, 0.8282], ["Sr", "4a", 0.2187, 0.344, 0.0926], ["B", "4a", 0.0906, 1.0001, 0.0207], ["B", "4a", 0.239, 0.1364, 0.7602], ["N", "4a", 0.0804, 0.3953, 0.4952], ["N", "4a", 0.0925, 0.2461, 0.7425], ["N", "4a", 0.1375, 0.9755, 0.2843], ["N", "4a", 0.2074, 0.1166, 0.0372]], "relaxed_in": "r²SCAN", "starting_structure": "a calculated one from the Open Quantum Materials Database"}, "ground_state": {"method": "r²SCAN", "program": "dft", "energy_above_hull_meV_per_atom": 0, "band_gap_eV": 3.27, "magnetic_order": "none"}, "notes_on_the_results": {"notes": ["Spin–orbit coupling doesn't change the gap in r²SCAN on this structure, and so is taken not to change HSE06's."]}, "run_times": {"this_property": ["HSE06 single point with band energies (36 atoms, 12 k-points, bands at 5 k-points): 42 s on 32 vCPUs (AMD EPYC).", "r²SCAN+SOC single point with band energies (36 atoms, 20 k-points, with a search for the band edges over many further k-points): 3.1 min on 16 vCPUs (AMD EPYC).", "Together these used 72 vCPU-minutes.", "Of these, the runs added for a study of the band edges with spin–orbit coupling (methods run: r²SCAN+SOC) used 50 vCPU-minutes.", "A calculation may also rest on runs that weren't added for it."]}}